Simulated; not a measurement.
{"formula": "Sr3Bi2F", "space_group": "Pnma", "property": "plasma frequency and Fermi velocity", "method": {"name": "r²SCAN+rVV10", "program": "The DFT code and BoltzTraP2 26.3.1", "known_error": "In our tests on 28 metals, its plasma frequencies missed the measured ones by 13% in the median and were mostly too high, most of all in the magnets Fe and FeSn, at 1.7 and 2.6 times the measured."}, "notes": ["BoltzTraP2 interpolated the bands from 152 irreducible k-points. The sums over the Fermi surface are at 300 K, without spin–orbit coupling. The plasma frequency is Drude's, unscreened. All electrons are taken to have one mean free path λ, which isn't calculated. Correlations that make electrons heavier are left out."], "caution": "Some of these results are doubtful; see the notes after them.", "values": {"plasma_frequency_eV": 2.88, "rms_fermi_velocity_1e5_m_per_s": 7.03, "resistivity_times_mean_free_path_1e-16_ohm_m2": 44.3, "lowest_plasma_frequency_eV": 0.17, "highest_plasma_frequency_eV": 4.96, "resistivity_times_mean_free_path_along_best_axis_1e-16_ohm_m2": 15.0, "resistivity_times_mean_free_path_along_worst_axis_1e-16_ohm_m2": null}, "structure": {"cell": {"a": 9.782, "b": 4.237, "c": 18.837}, "sites": [["Sr", "4c", 0.0228, 0.25, 0.1049], ["Sr", "4c", 0.1225, 0.25, 0.5802], ["Sr", "4c", 0.3127, 0.25, 0.7726], ["Bi", "4c", 0.2473, 0.25, 0.9546], ["Bi", "4c", 0.4259, 0.25, 0.219], ["F", "4c", 0.3589, 0.25, 0.6356]], "relaxed_in": "r²SCAN+rVV10", "starting_structure": "a calculated one from the Alexandria database"}, "ground_state": {"method": "r²SCAN+rVV10", "program": "dft", "energy_above_hull_meV_per_atom": 47, "magnetic_order": "none"}, "notes_on_the_results": {"notes": ["The plasma frequency is 4.96 eV along b, 0.51 along a and 0.17 along c, with a root mean square of 2.88. On their own k-mesh, these sums have 0.21 states per eV and atom at the Fermi level.", "The resistivity times λ is 15.0 × 10⁻¹⁶ Ω m² along b, 902 along a and 13000 along c, with a harmonic mean of 44.3. A product of over 999 isn't given as a value, since it is only rough, and the k-mesh's noise can make it far too low.", "A plasma frequency under 0.2 eV may be mostly the k-mesh's noise.", "Its free electrons move almost only along one direction. Such a metal often opens a gap by a Peierls distortion, which needs a larger cell or less symmetry than the relaxation allows.", "The remaining notes are on the crystal's structure and ground state.", "Spin–orbit coupling takes the ground state's density of states at the Fermi level from 0.21 to 0.25 per eV per atom."]}, "run_times": {"this_property": ["r²SCAN+rVV10 single point with band energies, 5 runs (24 atoms, 72 k-points): from 43 s (bands at 64 k-points) to 3.8 min (bands at 320 k-points) on 16 vCPUs (Intel Xeon), summing to 11 min.", "BoltzTraP2, band interpolation and Boltzmann transport, 3 runs (24 atoms, 11 bands): from 3 s (152 irreducible k-points) to 4 s (64 irreducible k-points) on 4 vCPUs (AMD EPYC), summing to 11 s.", "Together these used 3.0 vCPU-hours."]}}